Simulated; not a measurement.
{"formula": "Hf2TiAgC", "space_group": "P4/mmm", "property": "relaxed structure and formation energy", "method": {"name": "r²SCAN", "program": "dft", "known_error": "On alloys and other crystals with few anions or none in our tests, it missed measured formation enthalpies by 0.05 eV per atom and volumes by 1.5% on average. Its competing phases and elements may have used any of our builds. Put on one zero, their energies agreed within 0.13 meV per atom in nine of ten, but about one magnetic run in fifty ended in another state."}, "notes": ["A learned potential took the relaxation's first steps, and DFT finished it. No distortion of lower symmetry was looked for, except any that an order of spins or orbitals brings, so the crystal may be unstable against one.", "The values with spin–orbit coupling rest on a further run, with no atom moved. All the others leave it out.", "The hull is built from a list of measured and predicted phases of these elements, in the same method. Most of those were relaxed by a learned potential and then loosely by DFT, which in a few left the potential's cell as it was.", "In our tests the cohesive energies of 22 transition metals missed by 0.4 eV per atom on average, and a compound carries its elements' errors in proportion.", "The states at the Fermi level are averaged over about 0.1 eV.", "Our list of phases has no other structure of this formula, so none was compared."], "structure": {"cell": {"a": 4.46, "c": 4.213}, "sites": [["Hf", "2e", 0, 0.5, 0.5], ["Ti", "1a", 0, 0, 0], ["Ag", "1c", 0.5, 0.5, 0], ["C", "1b", 0, 0, 0.5]], "relaxed_in": "r²SCAN", "before_relaxation": {"source": "a calculated one from the Alexandria database", "space_group": "P4/mmm", "cell": {"a": 4.478, "c": 4.234}, "sites": [["Hf", "2e", 0, 0.5, 0.5], ["Ti", "1a", 0, 0, 0], ["Ag", "1c", 0.5, 0.5, 0], ["C", "1b", 0, 0, 0.5]]}}, "values": {"formation_energy_eV_per_atom": -0.416, "energy_above_hull_meV_per_atom": 94, "cohesive_energy_eV_per_atom": 5.99, "band_gap_eV": 0.0, "states_at_fermi_level_per_eV_per_atom": 0.4, "unenhanced_sommerfeld_coefficient_mJ_per_K2_per_mol_of_atoms": 0.94, "density_g_per_cm3": 10.4, "volume_Å3_per_atom": 16.76, "magnetic_order": "none", "formation_energy_with_spin_orbit_eV_per_atom": -0.419, "band_gap_with_spin_orbit_eV": 0.0, "states_at_fermi_level_with_spin_orbit_per_eV_per_atom": 0.41, "dimensions_of_bonding": 3, "is_polar": false, "nearest_neighbours_Å": {"Ti–C": 2.11, "Hf–C": 2.23, "Hf–Ag": 3.07}, "neighbours": {"Hf": "2 C at 2.23 Å (180° apart), 4 Ti at 3.07 Å, 4 Ag at 3.07 Å and 4 Hf at 3.15 Å", "Ti": "2 C at 2.11 Å (180° apart), 8 Hf at 3.07 Å and 4 Ag at 3.15 Å", "Ag": "8 Hf at 3.07 Å and 4 Ti at 3.15 Å [cuboctahedron]", "C": "2 Ti at 2.11 Å and 4 Hf at 2.23 Å [CTi₂Hf₄ octahedron]"}, "lowest_mixture_of_other_formulas": [{"formula": "Ti3C2", "space_group": "Fddd", "share_of_atoms": 0.333, "formation_energy_eV_per_atom": -0.903, "structure_is_from": "Alexandria"}, {"formula": "Hf2Ag", "space_group": "I4/mmm", "share_of_atoms": 0.3, "formation_energy_eV_per_atom": -0.105, "structure_is_from": "the Materials Project"}, {"formula": "HfAg", "space_group": "P4/nmm", "share_of_atoms": 0.2, "formation_energy_eV_per_atom": -0.11, "structure_is_from": "the Materials Project"}, {"formula": "Hf3C2", "space_group": "Fddd", "share_of_atoms": 0.167, "formation_energy_eV_per_atom": -0.929, "structure_is_from": "Alexandria"}], "energy_above_that_mixture_meV_per_atom": 94}, "notes_on_the_results": {"notes": ["The formation energy is relative to hcp Hf, ω-Ti (lower in r²SCAN than its usual form), fcc Ag and graphite.", "No lower state came from starting with parallel or opposed spins."]}, "run_times": {"relaxation_and_ground_state": ["The learned potential PET-MAD, first guess at the structure, which DFT may not use (5 atoms): 15 s on 4 vCPUs (AMD EPYC).", "r²SCAN single point, 12 runs: from 7 s (5 atoms, 360 k-points, light settings) to 33 s (10 atoms, 192 k-points, spin-polarised, light settings) on 4 vCPUs (Intel Xeon), summing to 3.9 min.", "r²SCAN relaxation (5 atoms, 432 k-points, 5 steps): 16 s on 4 vCPUs (Intel Xeon).", "r²SCAN single point with band energies (5 atoms, 588 k-points, bands at 249 k-points): 15 s on 4 vCPUs (Intel Xeon).", "r²SCAN single point with density of states (5 atoms, 250 k-points, 2,000-point k-mesh for the density of states): 15 s on 4 vCPUs (Intel Xeon).", "r²SCAN+SOC single point with density of states (5 atoms, 250 k-points, 2,000-point k-mesh for the density of states): 13 s on 16 vCPUs (Intel Xeon).", "Together these used 23 vCPU-minutes."]}}